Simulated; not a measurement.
{"material": "amorphous SiO₂/largely crystalline HfO₂ with an oxide layer of Sc, at 10.9×10¹⁴ cations/cm²", "family": "thinner and thicker dipole layers between amorphous silica and largely crystalline hafnia", "design": {"dopant": "Sc", "codopant": null, "share": 50, "cations": 12}, "added_cations_1e14_per_cm2": {"Sc": 10.88}, "method": "Learned potentials made this structure. NEP89 quenched the two films, and PET-MAD relaxed them, and then, with every mass set to 25 u, melted the middle of the stack at 5000 K, held it at 3200 K for 4.5 ps, cooled it to 1400 K in 9 ps and then to 100 K, and relaxed it. r²SCAN at 500 eV (PAW, Γ point, dipole correction) then relaxed it for up to 12 steps, towards 0.12 eV/Å. Atoms tagged 0 stayed where the potentials put them, and those tagged 2 moved as one body. The undoped stacks' and crystalline oxides' values were calculated beforehand in the DFT code, with the same PAW files. A threshold shift is the vacuum step of a blank, which is the same stack with a layer of HfO₂, less this stack's. The blank's layer has as many cations as this one. What HSE06 adds to the blank is taken from a blank with eight. No cell was tested for whether bonds still join the silica to the hafnia.", "check_against_measurements": "At this dose the method failed its check. With La, Al and Y, mean shifts from the blank were 0.37 V off, where predicting no shift gives 0.29, though the three came out in the measured order. From the stack with no layer, which wasn't the check's zero, they were 0.20 V off. The measured values were interpolated or scaled from other doses, and the other elements and quantities are unchecked at this one. Measured with Sc alone, in other stacks: −0.05 V for a whole film of its oxide, with fixed charge taken out (Adachi et al., ECS Transactions 11(4), 157, 2007).", "limits": "There is no silicon channel, gate metal or fixed charge, and the layer was put at the interface by hand. The potentials have no explicit long-range electrostatics. PET-MAD's energies favour large dipoles more than r²SCAN's do, so it probably exaggerates differences between layers. The slab's free faces can set its gap. The melt's height is fixed by an assumed volume for each oxide, which the added thickness mostly repeats.", "note": "This is one small glass. Its step scatters from glass to glass by 0.6 to 1.2 V, depending on the layer, so only the mean of many is a prediction. A state's shares are as the DFT code divides it among the atoms, and another division would give other shares.", "zero_of_the_shifts": "The blank only adds HfO₂ to HfO₂, which should shift nothing, yet its vacuum step lies 0.41 ± 0.05 V from that of the stack with no layer, for an unknown cause. So the zero of these shifts is unsure by about that much, and those from the blank were mostly more negative than the measured ones. This layer's mean shift is negative from the blank and positive from the stack with no layer, so the calculation doesn't show which way it moves a threshold.", "threshold_shift_of_all_cells_V": {"mean": -0.152, "standard_error": 0.078, "cells": 127, "mean_from_the_stack_with_no_layer": 0.263}, "r2SCAN": {"vacuum_step_hafnia_less_silica_eV": -0.968, "slab_gap_eV": 4.288, "highest_filled_state_shares": {"Si": 0.02, "O": 0.94, "Hf": 0.02, "Sc": 0.03}, "lowest_empty_state_shares": {"Si": 0.0, "O": 0.4, "Hf": 0.53, "Sc": 0.07}, "threshold_shift_V": -0.656, "largest_force_left_eV_per_angstrom": 0.062, "dopants": {"Sc": {"effective_coordination_number": 5.21, "oxygen_bond_angstrom": 2.099, "share_of_its_oxygens_on_Si": 0.41, "share_of_its_oxygens_on_Hf": 0.49}}, "Si_O_Si_bridges": 41, "oxygens_on_one_Si": 14, "O_O_bonds": 0}, "structure_from_the_learned_potentials": {"cell_angstrom": [10.5, 10.5, 30.0], "elements": "Si Si O O O O Si Si O Si Si Si O O Si O O O O O Si Si Si O Si Si O O Si Si O Si O O O O O Si Si O O O O O O O O O O O Si O Si O O O Si O O O Si O O O O O O O O Si Si O O O O O Hf Hf Hf O O O Hf O O O O O Hf O Hf O Hf O O O O Hf O O Hf O Hf Hf Hf O O Hf Hf O Hf O O O O O Hf O O O O O Hf Hf Hf O Hf O Hf O O O O O O Hf O O O O O Hf O Hf O O O Sc O O Sc O O O Sc O Sc O O Sc O O O Sc Sc Sc Sc Sc O O O Sc Sc O", "tags": "111011101000100000101010100111110001000011100110010010100101111001100101112111111212122221212121122212221112112222121112212121122211112222221121111111111111111111111111111111", "positions_angstrom": [[1.724, 0.81, 12.133], [7.982, 1.181, 9.284], [2.406, 5.812, 9.68], [2.651, 1.291, 7.316], [5.51, 9.138, 12.892], [10.089, 7.77, 11.785], [4.477, 8.066, 12.326], [8.625, 1.405, 6.206], [1.605, 2.435, 12.046], [2.862, 2.906, 7.246], [1.826, 6.92, 8.599], [10.411, 3.842, 6.157], [5.163, 6.561, 12.224], [6.499, 3.457, 7.48], [7.624, 4.631, 7.524], [4.256, 3.054, 6.325], [7.015, 5.874, 6.7], [8.949, 10.359, 5.784], [8.307, 9.574, 12.291], [7.37, 8.236, 5.658], [9.195, 0.432, 11.931], [3.783, 0.12, 7.353], [3.57, 4.647, 9.852], [3.461, 9.398, 6.322], [8.511, 8.025, 11.698], [7.291, 8.768, 8.864], [8.755, 1.414, 7.85], [0.634, 1.286, 18.871], [8.355, 1.627, 16.085], [6.744, 4.125, 10.042], [8.334, 1.547, 12.658], [6.534, 5.842, 12.661], [2.096, 7.242, 5.453], [6.136, 8.044, 7.974], [7.091, 1.838, 5.72], [3.1, 3.601, 13.949], [9.135, 4.276, 7.069], [0.604, 6.722, 5.94], [6.324, 7.329, 6.511], [3.176, 3.6, 8.705], [0.222, 0.251, 12.444], [5.094, 0.177, 15.12], [7.136, 2.505, 9.877], [7.843, 4.937, 9.088], [9.776, 2.42, 5.575], [7.71, 8.033, 10.253], [1.646, 8.338, 9.394], [1.421, 3.504, 6.74], [3.222, 7.095, 7.776], [6.944, 4.54, 11.646], [3.409, 7.758, 6.298], [8.639, 8.682, 7.905], [0.069, 4.957, 14.044], [4.869, 7.239, 5.789], [3.865, 8.423, 10.854], [10.0, 7.893, 5.675], [8.78, 8.806, 6.257], [2.164, 0.048, 10.769], [7.026, 10.352, 9.112], [5.226, 4.688, 9.72], [2.307, 3.824, 12.545], [6.435, 5.008, 14.075], [1.231, 5.043, 12.815], [5.224, 0.85, 7.129], [3.758, 9.966, 8.814], [9.914, 2.044, 16.374], [3.36, 4.187, 11.384], [0.204, 5.249, 5.32], [0.657, 6.54, 7.558], [2.849, 9.316, 9.972], [5.748, 2.313, 6.608], [9.151, 0.762, 10.335], [6.284, 2.308, 20.965], [4.474, 5.69, 16.174], [7.883, 2.453, 24.675], [7.6, 3.037, 15.583], [5.323, 7.375, 17.253], [5.074, 3.968, 20.442], [5.085, 7.765, 20.574], [3.862, 7.219, 18.9], [5.777, 0.45, 18.829], [2.633, 5.958, 24.668], [10.279, 7.699, 20.491], [10.324, 2.456, 24.618], [3.203, 0.646, 18.583], [7.885, 5.952, 24.67], [2.626, 9.457, 24.672], [10.278, 7.708, 22.661], [9.029, 7.705, 24.247], [6.835, 5.917, 17.086], [6.442, 9.453, 23.147], [3.635, 9.306, 20.433], [9.03, 0.702, 24.25], [1.057, 5.991, 20.975], [7.556, 4.199, 22.858], [6.203, 9.438, 20.994], [8.79, 3.945, 18.637], [3.776, 0.704, 24.248], [5.029, 0.703, 22.663], [7.558, 0.7, 22.861], [6.05, 4.408, 16.044], [5.029, 7.702, 22.661], [3.777, 7.706, 24.244], [3.779, 4.205, 24.249], [4.703, 0.558, 20.515], [0.985, 2.547, 21.051], [3.444, 4.487, 19.426], [1.193, 5.958, 23.141], [7.361, 9.527, 18.618], [0.82, 4.312, 19.036], [6.443, 5.952, 23.146], [7.557, 7.704, 22.86], [5.029, 4.203, 22.664], [10.28, 0.704, 22.662], [1.25, 7.726, 19.102], [10.326, 5.957, 24.615], [10.004, 4.253, 20.555], [1.268, 8.676, 14.818], [3.761, 2.309, 20.63], [2.307, 7.708, 22.853], [2.308, 0.707, 22.856], [0.564, 9.532, 20.985], [6.442, 2.45, 23.148], [7.564, 2.328, 19.262], [1.19, 9.457, 23.142], [8.941, 8.228, 19.028], [2.656, 9.151, 18.509], [10.321, 9.457, 24.617], [1.193, 2.456, 23.144], [2.632, 2.457, 24.673], [8.446, 0.364, 19.753], [8.936, 2.58, 20.786], [9.002, 6.004, 20.429], [4.645, 2.891, 16.122], [5.068, 9.453, 24.615], [9.03, 4.201, 24.245], [5.074, 2.453, 24.621], [5.075, 5.957, 24.621], [7.878, 9.453, 24.68], [2.308, 4.206, 22.858], [6.382, 7.691, 19.034], [10.194, 0.877, 20.555], [10.279, 4.202, 22.659], [2.134, 5.896, 19.034], [5.784, 5.869, 20.978], [0.791, 4.231, 15.298], [3.848, 8.869, 16.859], [8.281, 6.181, 18.481], [2.824, 0.463, 13.264], [7.725, 6.93, 12.622], [3.108, 9.519, 14.83], [7.685, 1.21, 17.507], [2.823, 0.818, 15.844], [0.01, 6.53, 14.493], [0.594, 7.45, 16.392], [9.253, 4.263, 13.536], [4.134, 1.82, 14.276], [1.108, 9.468, 17.279], [6.068, 3.621, 18.719], [1.124, 1.013, 16.918], [1.937, 5.992, 17.033], [6.625, 8.853, 16.874], [1.932, 3.007, 17.253], [6.661, 0.127, 13.715], [10.43, 4.023, 17.183], [2.209, 2.6, 19.331], [4.623, 0.813, 16.971], [1.054, 7.609, 13.152], [5.864, 1.996, 13.376], [3.154, 7.959, 13.287], [9.772, 6.084, 17.215], [7.592, 3.191, 13.401], [2.814, 4.29, 15.971], [8.1, 0.439, 15.066]]}, "structure_after_r2SCAN": {"cell_angstrom": [10.5, 10.5, 30.0], "elements": "Si Si O O O O Si Si O Si Si Si O O Si O O O O O Si Si Si O Si Si O O Si Si O Si O O O O O Si Si O O O O O O O O O O O Si O Si O O O Si O O O Si O O O O O O O O Si Si O O O O O Hf Hf Hf O O O Hf O O O O O Hf O Hf O Hf O O O O Hf O O Hf O Hf Hf Hf O O Hf Hf O Hf O O O O O Hf O O O O O Hf Hf Hf O Hf O Hf O O O O O O Hf O O O O O Hf O Hf O O O Sc O O Sc O O O Sc O Sc O O Sc O O O Sc Sc Sc Sc Sc O O O Sc Sc O", "tags": "111011101000100000101010100111110001000011100110010010100101111001100101112111111212122221212121122212221112112222121112212121122211112222221121111111111111111111111111111111", "positions_angstrom": [[1.575, 0.722, 12.056], [7.974, 1.181, 9.28], [2.397, 5.822, 9.684], [2.651, 1.291, 7.316], [5.338, 8.962, 12.922], [9.938, 7.655, 11.732], [4.311, 7.936, 12.282], [8.625, 1.405, 6.206], [1.455, 2.345, 11.95], [2.862, 2.906, 7.246], [1.826, 6.92, 8.599], [10.411, 3.842, 6.157], [5.006, 6.448, 12.125], [6.499, 3.457, 7.48], [7.624, 4.631, 7.524], [4.256, 3.054, 6.325], [7.015, 5.874, 6.7], [8.949, 10.359, 5.784], [8.174, 9.502, 12.252], [7.37, 8.236, 5.658], [9.071, 0.362, 11.935], [3.783, 0.12, 7.353], [3.542, 4.641, 9.86], [3.461, 9.398, 6.322], [8.371, 7.948, 11.687], [7.291, 8.768, 8.864], [8.755, 1.414, 7.85], [0.268, 1.056, 18.726], [8.048, 1.452, 15.968], [6.712, 4.118, 10.006], [8.216, 1.469, 12.668], [6.379, 5.768, 12.631], [2.096, 7.242, 5.453], [6.136, 8.044, 7.974], [7.091, 1.838, 5.72], [2.898, 3.478, 13.877], [9.135, 4.276, 7.069], [0.604, 6.722, 5.94], [6.324, 7.329, 6.511], [3.176, 3.6, 8.705], [0.099, 0.146, 12.434], [4.857, 0.068, 15.068], [7.116, 2.501, 9.851], [7.843, 4.937, 9.088], [9.776, 2.42, 5.575], [7.616, 7.97, 10.229], [1.599, 8.35, 9.332], [1.421, 3.504, 6.74], [3.222, 7.095, 7.776], [6.847, 4.498, 11.611], [3.409, 7.758, 6.298], [8.639, 8.682, 7.905], [-0.154, 4.811, 13.92], [4.869, 7.239, 5.789], [3.768, 8.413, 10.825], [10.0, 7.893, 5.675], [8.78, 8.806, 6.257], [2.031, 0.039, 10.663], [7.026, 10.352, 9.112], [5.193, 4.686, 9.703], [2.146, 3.728, 12.462], [6.21, 4.903, 14.011], [1.036, 4.919, 12.711], [5.224, 0.85, 7.129], [3.758, 9.966, 8.814], [9.594, 1.887, 16.265], [3.253, 4.119, 11.357], [0.204, 5.249, 5.32], [0.657, 6.54, 7.558], [2.788, 9.32, 9.928], [5.748, 2.313, 6.608], [9.113, 0.747, 10.349], [5.87, 2.095, 20.813], [4.16, 5.476, 16.055], [7.439, 2.23, 24.524], [7.307, 2.858, 15.438], [4.964, 7.168, 17.132], [4.678, 3.763, 20.287], [4.671, 7.547, 20.433], [3.471, 7.005, 18.767], [5.426, 0.291, 18.707], [2.189, 5.735, 24.517], [9.904, 7.482, 20.342], [9.881, 2.233, 24.467], [2.847, 0.444, 18.474], [7.441, 5.729, 24.519], [2.182, 9.234, 24.521], [9.834, 7.486, 22.51], [8.586, 7.482, 24.096], [6.501, 5.735, 16.974], [5.999, 9.23, 22.996], [3.243, 9.095, 20.296], [8.586, 0.479, 24.099], [0.671, 5.777, 20.827], [7.112, 3.976, 22.707], [5.806, 9.22, 20.828], [8.421, 3.746, 18.491], [3.333, 0.481, 24.097], [4.585, 0.48, 22.512], [7.114, 0.478, 22.71], [5.752, 4.221, 15.963], [4.585, 7.479, 22.51], [3.333, 7.483, 24.094], [3.335, 3.982, 24.098], [4.294, 0.362, 20.365], [0.57, 2.335, 20.903], [3.073, 4.275, 19.25], [0.749, 5.735, 22.99], [6.959, 9.29, 18.547], [0.45, 4.094, 18.892], [5.999, 5.729, 22.995], [7.113, 7.481, 22.708], [4.585, 3.98, 22.514], [9.836, 0.481, 22.511], [0.867, 7.518, 18.944], [9.882, 5.734, 24.464], [9.607, 4.021, 20.396], [1.063, 8.513, 14.719], [3.36, 2.114, 20.5], [1.863, 7.485, 22.702], [1.864, 0.484, 22.705], [0.169, 9.314, 20.842], [5.998, 2.227, 22.997], [7.171, 2.117, 19.118], [0.746, 9.234, 22.991], [8.56, 8.01, 18.903], [2.292, 8.949, 18.367], [9.877, 9.234, 24.466], [0.75, 2.233, 22.993], [2.188, 2.234, 24.522], [8.064, 0.149, 19.604], [8.53, 2.357, 20.637], [8.632, 5.786, 20.292], [4.344, 2.705, 16.044], [4.624, 9.23, 24.464], [8.586, 3.978, 24.094], [4.63, 2.23, 24.47], [4.632, 5.734, 24.47], [7.434, 9.23, 24.529], [1.864, 3.983, 22.707], [5.987, 7.466, 18.921], [9.805, 0.658, 20.396], [9.836, 3.979, 22.508], [1.751, 5.686, 18.9], [5.372, 5.65, 20.837], [0.517, 4.025, 15.156], [3.499, 8.65, 16.733], [7.943, 5.975, 18.344], [2.678, 0.325, 13.159], [7.547, 6.883, 12.614], [2.889, 9.36, 14.751], [7.316, 1.068, 17.359], [2.53, 0.628, 15.742], [-0.196, 6.372, 14.398], [0.269, 7.279, 16.271], [9.006, 4.19, 13.396], [3.924, 1.68, 14.173], [0.758, 9.281, 17.15], [5.697, 3.439, 18.563], [0.796, 0.822, 16.767], [1.594, 5.785, 16.903], [6.272, 8.641, 16.781], [1.598, 2.787, 17.128], [6.437, -0.021, 13.672], [10.089, 3.842, 17.032], [1.819, 2.393, 19.198], [4.299, 0.713, 16.887], [0.896, 7.447, 13.081], [5.657, 1.84, 13.266], [2.976, 7.785, 13.206], [9.448, 5.887, 17.086], [7.357, 3.092, 13.298], [2.508, 4.097, 15.888], [7.889, 0.208, 14.995]]}, "run_times": ["melt and quench of 2 cells with the learned potential PET-MAD, 64 runs (174 atoms): 2,165 to 7,647 s each on 4 vCPUs (AMD EPYC, Intel Xeon).", "r²SCAN relaxation, 128 runs (174 atoms): 92 to 1,336 s each on 16 vCPUs (AMD EPYC, Intel Xeon).", "HSE06 single point, 4 runs (174 atoms): 486 to 856 s each on 16 vCPUs (AMD EPYC, Intel Xeon)."]}